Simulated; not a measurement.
{"formula": "SrLa2O4", "space_group": "Fd-3m", "property": "point defect", "of": {"defect": "interstitial La"}, "method": {"name": "DD-RSH-CAM supercell at one k-point, with the atoms held where r²SCAN left them after a search in PBEsol, and corrected for its size", "program": "VASP 6.6.1, with our DFT code for the band gap and the permittivities, and pydefect 0.10.1 for the correction"}, "notes": ["Each charge's spin was chosen at a k-point that splits degenerate levels, and in PBEsol unless another came close there, so a higher one may be the true one. Only its likeliest places were calculated, so a lower one may have been missed. Only the nearest neighbours are listed, so longer bonds may be left out.", "In our tests on nine oxides of Zn, Cd or main-group metals, DD-RSH-CAM's gap was always wider than the measured one, by 0.7 eV on average. So this gap may be too wide, and levels may lie nearer one edge or both than is given.", "The remaining notes are on the crystal's structure and ground state.", "The gap in r²SCAN is typically 20 to 30% too narrow, by our tests."], "caution": "Some of these results are doubtful; see the notes after them.", "structure": {"origin_choice": 2, "cell": {"a": 10.321}, "sites": [["Sr", "8a", 0.125, 0.125, 0.125], ["La", "16d", 0.5, 0.5, 0.5], ["O", "32e", 0.264, 0.264, 0.264]], "relaxed_in": "r²SCAN", "starting_structure": "a calculated one from the Materials Project"}, "values": {"host_band_gap_eV": 6.59, "stable_charges": null, "transition_levels": [{"charges": "+3/+2", "above_valence_band_eV": null, "below_conduction_band_eV": null}, {"charges": "+2/0", "above_valence_band_eV": null, "below_conduction_band_eV": null}, {"charges": "0/-1", "above_valence_band_eV": null, "below_conduction_band_eV": null}, {"charges": "-1/-2", "above_valence_band_eV": null, "below_conduction_band_eV": null}]}, "ground_state": {"method": "r²SCAN", "program": "our DFT code", "energy_above_hull_meV_per_atom": 72, "magnetic_order": "none"}, "notes_on_the_results": {"notes": ["Charges from +3 to −3 were calculated, in a supercell of 56 atoms whose images lie 10.3 Å apart. There, at one mean-value k-point, away from Γ, VASP relaxed 23 defect structures with PBEsol, and then, with r²SCAN, the best at each charge that the defect held. A relaxation stops, often at its first step in the second functional, once it is predicted to gain under 4 meV more in the first or 8 meV in the second, and that gain is counted. One that runs out of steps may have up to 50 meV left. The size correction (after Kumagai and Oba) uses a static permittivity of 16.8.", "VASP then ran DD-RSH-CAM on seven of the defect's structures and on the perfect cell, with the atoms held. Those are the states that were stable in r²SCAN or might become so, with any other spin that lay lowest in PBEsol but that neither of the two could hold, and the hybrid hasn't tested any other charge. The valence-band top is the perfect cell's highest level, moved by r²SCAN's step from its k-point to the true top, and the gap of 6.6 eV is DD-RSH-CAM's by our DFT code. DD-RSH-CAM's share of exact exchange falls from 100% at short range to 28% at long range, which is the inverse of the crystal's electronic permittivity, and is half way between at 0.4 Å.", "The study in r²SCAN has these doubts. At a charge of +2 the electron settles on La, whose empty 4f levels r²SCAN puts too low, so that charge's energy and levels aren't settled. At a charge of −2 the electron settles on La, whose empty 4f levels r²SCAN puts too low, so that charge's energy and levels aren't settled. Whether a charge more negative than +2 is stable isn't known, since that turns on an energy that this method can't give. The hybrid ran only on its structures, so a level beside a charge of +2 and −2 isn't settled here either.", "As the Fermi level rises through the gap, the defect's charge seems to go from +3 to +2, then 0, then −1, then −2. (+3/+2) isn't settled, and came out 5.46 eV above the valence-band top and 1.13 eV below the conduction-band bottom. (+2/0) isn't settled, and came out 6.04 eV above the valence-band top and 0.54 eV below the conduction-band bottom. It takes more than one electron at once (negative U), and there the charge +1 lies 0.32 eV higher. (0/−1) isn't settled, and came out 6.30 eV above the valence-band top and 0.29 eV below the conduction-band bottom. (−1/−2) isn't settled, and came out 6.46 eV above the valence-band top and 0.13 eV below the conduction-band bottom.", "Counting from the valence-band top, the study from r²SCAN's energies, in HSE06's gap of 5.1 eV, has (+3/+2) at 4.26 eV; (+2/−1) unsettled at 4.87 eV; (−1/−2) at 5.10 eV. That puts (+3/+2) 0.89 eV and (−1/−2) 0.04 eV below HSE06's conduction-band bottom. Not all of that study's levels are settled.", "At a charge of +3, it has 6 O at 2.31 to 2.82 Å, and one Sr atom has moved 1.8 Å away from it. At a charge of +2, with one unpaired electron and 46% of the atoms' spin on one La, it has 6 O at 2.34 to 2.76 Å, and one Sr atom has moved 1.8 Å away from it. At a charge of 0, with three unpaired electrons and 68% of the atoms' spin on two La, it has 4 O at 2.33 to 2.66 Å, and one Sr atom has moved 1.6 Å away from it. At a charge of −1, it has 6 O at 2.72 Å and 2 Sr at 2.79 Å. At a charge of −2, with one unpaired electron and 52% of the atoms' spin on one La, it has 6 O at 2.74 Å and 2 Sr at 2.84 Å.", "Where La has a partly filled d or f shell, its levels are less sure, since its structures and spins come from semilocal functionals, and a hybrid too can misplace such a shell. Much of the conduction-band bottom lies on La, whose 4f levels r²SCAN misplaces, so the defect's levels are less sure than usual. That near the conduction-band bottom, and at so high a charge, (−1/−2) may not lie in the gap at all, given the error of the correction for the cell's size.", "In r²SCAN another spin lay about as low at a charge of −1. The hybrid may not have been run with that spin, so such a charge may be more stable than it seems here.", "The remaining notes are on the crystal's structure and ground state.", "Another structure of this formula, one from the Materials Project in space group Pnma, lies 30 meV per atom below the crystal."], "on_the_method": {"known_error": "This sort of defect wasn't checked systematically, but donors' levels deeper than 0.1 eV were 0.4 eV from measured ones on average, and anion vacancies' 0.2 eV."}}, "run_times": {"this_property": ["Our DFT code, r²SCAN DFPT permittivity and Born charges with their ground state (14 atoms, 4×4×4 k-mesh, further k-points of its own for the field's response): 9 s on 16 vCPUs (AMD EPYC).", "Our DFT code, RPA@r²SCAN dielectric matrix at one q-point with its ground state (14 atoms, 4 k-points, 1,147 empty bands, 150 eV screening cutoff): 20 s on 16 vCPUs (AMD EPYC).", "Our DFT code, DD-RSH-CAM single point (14 atoms, 3×3×3 k-mesh): 31 s on 16 vCPUs (AMD EPYC).", "Our DFT code, DD-RSH-CAM's screened stand-in single point with band energies (14 atoms, 3×3×3 k-mesh, bands at 2 k-points): 47 s on 16 vCPUs (AMD EPYC).", "Our DFT code, r²SCAN single point (14 atoms, 4×4×4 k-mesh): 8 s on 4 vCPUs (AMD EPYC).", "Our DFT code, HSE06 single point with band energies (14 atoms, 3×3×3 k-mesh, bands at 2 k-points): 36 s on 16 vCPUs (AMD EPYC).", "Our DFT code, r²SCAN single point with band energies (14 atoms, 4×4×4 k-mesh, bands at 4 k-points): 10 s on 4 vCPUs (AMD EPYC).", "Our DFT code, r²SCAN DFPT Γ-point phonons, permittivity and Born charges with their ground state (14 atoms, 4×4×4 k-mesh, further k-points of its own for the field's response): 31 s on 16 vCPUs (AMD EPYC).", "pydefect, finite-size charge corrections, 34 runs: 2 to 3 s each on 4 vCPUs (AMD EPYC), summing to 87 s.", "Its runs, timed or not, include those on the perfect crystal, and the semilocal search for the defect's structures."]}}